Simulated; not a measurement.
{"formula": "Fe2O3", "space_group": "Pna2_1", "property": "electric field gradients and quadrupole couplings", "method": {"name": "r²SCAN+U (U = 2.5 eV on Fe)", "program": "dft", "known_error": "In our tests on 74 crystals, none a known magnet or with a U, 83 quadrupole couplings lay typically 10% from the measured ones, but small ones can be far off, and in four salts with nearly degenerate d orbitals Fe's Mössbauer splittings were mostly 1.6 to 3 times too large."}, "notes": ["The gradients are for atoms at rest. Vzz is the tensor's principal value of largest size. A coupling is the size of eQVzz/h, for the isotope's tabulated quadrupole moment Q (Stone, IAEA, INDC(NDS)-0833, 2021). A site's number counts its element's sites in the structure's order.", "The gradients are those of the magnetic state, whose order, uneven filling of the orbitals or slight distortion can give a site a gradient or an asymmetry that the structure's symmetry forbids. Where it makes a site's atoms differ, the largest is given. An NQR line leaves out the hyperfine field of that order, which would split it.", "The remaining notes are on the crystal's structure and ground state.", "A real form can lie above another if it is made at high pressure or temperature. DFT can also misrank two forms, as r²SCAN puts rutile above anatase, and hcp Co above bcc.", "In our tests on oxides, the gap in r²SCAN with a U missed measured ones by 0.5 eV on average, and was about as often too wide as too narrow.", "r²SCAN+U can choose the wrong magnetic order, or give one to a crystal that really has none."], "caution": "Some of these results are doubtful; see the notes after them.", "values": {"sites": {"Fe1": {"Vzz_1e21_V_per_m2": 3.01, "asymmetry": 0.61}, "Fe2": {"Vzz_1e21_V_per_m2": 2.9, "asymmetry": 0.25}, "Fe3": {"Vzz_1e21_V_per_m2": -4.34, "asymmetry": 0.56}, "Fe4": {"Vzz_1e21_V_per_m2": -1.44, "asymmetry": 0.82}, "O1": {"Vzz_1e21_V_per_m2": 1.43, "asymmetry": 0.87, "Vzz_axis": "at 15° to its shortest bond (to Fe)", "isotope": "17O", "quadrupole_coupling_size_MHz": 0.888, "highest_NQR_line_MHz": 0.24}, "O2": {"Vzz_1e21_V_per_m2": 3.17, "asymmetry": 0.18, "Vzz_axis": "towards a neighbouring Fe", "isotope": "17O", "quadrupole_coupling_size_MHz": 1.96, "highest_NQR_line_MHz": 0.585}, "O3": {"Vzz_1e21_V_per_m2": -5.51, "asymmetry": 0.4, "Vzz_axis": "at 86° to its shortest bond (to Fe)", "isotope": "17O", "quadrupole_coupling_size_MHz": 3.41, "highest_NQR_line_MHz": 0.995}, "O4": {"Vzz_1e21_V_per_m2": -5.29, "asymmetry": 0.49, "Vzz_axis": "at 89° to its shortest bond (to Fe)", "isotope": "17O", "quadrupole_coupling_size_MHz": 3.27, "highest_NQR_line_MHz": 0.941}, "O5": {"Vzz_1e21_V_per_m2": -4.73, "asymmetry": 0.61, "Vzz_axis": "at 83° to its shortest bond (to Fe)", "isotope": "17O", "quadrupole_coupling_size_MHz": 2.93, "highest_NQR_line_MHz": 0.825}, "O6": {"Vzz_1e21_V_per_m2": 2.23, "asymmetry": 0.31, "Vzz_axis": "at 13° to its shortest bond (to Fe)", "isotope": "17O", "quadrupole_coupling_size_MHz": 1.38, "highest_NQR_line_MHz": 0.407}}}, "structure": {"cell": {"a": 5.096, "b": 8.803, "c": 9.523}, "sites": [["Fe", "4a", 0.185, 0.1493, 0], ["Fe", "4a", 0.1841, 0.4665, 0.2045], ["Fe", "4a", 0.1939, 0.8404, 0.1932], ["Fe", "4a", 0.1985, 0.1523, 0.4177], ["O", "4a", 0.0143, 0.0131, 0.5705], ["O", "4a", 0.0232, 0.6734, 0.0741], ["O", "4a", 0.0311, 0.3313, 0.0655], ["O", "4a", 0.1491, 0.8319, 0.8303], ["O", "4a", 0.1499, 0.5024, 0.8011], ["O", "4a", 0.152, 0.1616, 0.8045]], "relaxed_in": "r²SCAN+U (U = 2.5 eV on Fe)", "starting_structure": "a measured one from the Crystallography Open Database"}, "ground_state": {"method": "r²SCAN+U", "program": "dft", "energy_above_hull_meV_per_atom": 34, "magnetic_order": "ferrimagnetic"}, "notes_on_the_results": {"notes": ["By Löwdin's projections, O3's p orbital along the axis of Vzz holds 1.81 electrons, and the two across it 1.69 each on average; O4's p orbital along the axis of Vzz holds 1.81 electrons, and the two across it 1.69 each on average; O5's p orbital along the axis of Vzz holds 1.80 electrons, and the two across it 1.70 each on average. These counts move charge from anions to cations, so they compare only between sites with like neighbours, and to about 0.03 electron. In our tests an imbalance of under 0.2 electron followed the gradient poorly.", "Where the asymmetry is near 1, Vzz's sign and axis say little.", "The remaining notes are on the crystal's structure and ground state.", "The crystal lies 34 meV per atom above another structure of this formula, a measured one (COD 2101167) in space group R-3c.", "A non-collinear magnetic order, of which none was calculated, is likely to be lower."]}, "run_times": {"this_property": ["r²SCAN+U single point with electric field gradients (40 atoms, 90 k-points, spin-polarised): 1.7 min on 16 vCPUs (AMD EPYC).", "r²SCAN+U single point (40 atoms, 90 k-points, spin-polarised): 2.2 min on 16 vCPUs (AMD EPYC).", "Together these used 62 vCPU-minutes."]}}